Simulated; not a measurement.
{"formula": "PH2F3", "space_group": "Cmc2_1", "property": "effective masses", "method": {"name": "r²SCAN+rVV10 without spin–orbit coupling or phonons, as the bare bands' conductivity masses, averaged over each edge's carriers at 300 K", "program": "The DFT code and BoltzTraP2 26.3.1", "known_error": "We have no test on crystals of molecules, whose masses depend strongly on the functional, and whose real carriers often hop as small polarons."}, "notes": ["A carrier's mass is the harmonic mean over directions.", "The distance to the next band is the least at one k-point, among the states within 0.1 eV of the edge.", "Coordinates of k are in the reciprocal axes of the conventional cell.", "The remaining notes are on the crystal's structure and ground state.", "In a crystal of molecules, the gap in r²SCAN+rVV10 was typically 35 to 45% narrower than by G₀W₀ in our tests."], "values": {"electron_mass_mₑ": 1.7, "electron_masses_by_direction_mₑ": {"along a": 1.1, "along b": 1.4, "along c": 5.0}, "electron_density_of_states_mass_mₑ": 2.8, "effective_density_of_conduction_states_at_300_K_per_cm3": 1.2e+20, "conduction_bottom_at": "near k = (0, 0.75, 0)", "distance_to_the_next_conduction_band_eV": 0.25, "hole_mass_mₑ": 2.9, "hole_masses_by_direction_mₑ": {"along a": 2.4, "along c": 3.1, "along b": 3.6}, "hole_density_of_states_mass_mₑ": 2.8, "effective_density_of_valence_states_at_300_K_per_cm3": 1.1e+20, "valence_top_at": "zone-boundary point k = (0, 1, 0)", "distance_to_the_next_valence_band_eV": 0.45}, "structure": {"cell": {"a": 5.424, "b": 8.013, "c": 5.979}, "sites": [["P", "4a", 0, 0.1831, 0], ["H", "8b", 0.2282, 0.1078, 0.022], ["F", "4a", 0, 0.1381, 0.7305], ["F", "4a", 0, 0.2283, 0.2677], ["F", "4a", 0, 0.3731, 0.9409]], "relaxed_in": "r²SCAN+rVV10", "starting_structure": "a calculated one from the Materials Project"}, "ground_state": {"method": "r²SCAN+rVV10", "program": "dft", "energy_above_hull_meV_per_atom": 62, "magnetic_order": "none"}, "notes_on_the_results": {"notes": ["The remaining notes are on the crystal's structure and ground state.", "The crystal lies 62 meV per atom above another structure of this formula, one built by analogy with a form of AsCl₂F₃, in space group P4/n, made of separate PF₆ and PH₄ groups."]}, "run_times": {"this_property": ["r²SCAN+rVV10 single point with band energies, 2 runs (12 atoms, 72 k-points): 5 s (bands at 1 k-point) and 11 s (bands at 80 k-points) on 4 vCPUs (AMD EPYC).", "r²SCAN+rVV10 single point with band energies, 4 runs (12 atoms, 72 k-points): from 7 s (bands at 256 k-points) to 10 s (bands at 320 k-points) on 16 vCPUs (AMD EPYC), summing to 35 s.", "BoltzTraP2, band interpolation and Boltzmann transport (12 atoms, 4 bands, 507 irreducible k-points): 6 s on 4 vCPUs (AMD EPYC).", "Together these used 11 vCPU-minutes."]}}